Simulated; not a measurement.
{"formula": "Y3Sc", "space_group": "Cmcm", "property": "Bader charges", "method": {"name": "r²SCAN, with Bader's analysis of the density", "program": "our DFT code", "known_error": "In our tests on over 100 crystals, our DFT code's and VASP's mean charges of an element differed by 0.01 e in the median, and by about 0.3 e at most, in perchlorates, where our DFT code's match a calculation with all the electrons."}, "notes": ["Sites are numbered by element in the order of the structure's list, and are given only where an element's atoms differ by 0.05 e or more.", "A Bader charge is not an oxidation state: in a salt it's usually smaller, and in an alloy it also counts how the atoms share the space.", "Our own script averages the atoms' charges, and gives any maximum of the density on a bond between two like atoms of a non-metal or metalloid to those atoms.", "Electrons between the atoms, as in an electride, count as an atom's unless the density has a maximum there.", "The remaining notes are on the crystal's structure and ground state.", "r²SCAN can give a metal moments that are too large, or that the real one lacks, and can choose the wrong order."], "caution": "The crystal's structure or ground state is in some doubt; see the notes after the results.", "values": {"mean_charges_e": {"Y": 0.22, "Sc": -0.46}, "charges_of_unlike_sites_e": {"Y1": 0.0, "Y2": 0.32}, "mean_basin_volumes_Å3": {"Y": 30.4, "Sc": 32.9}, "electrons_outside_the_atoms_per_formula_unit": 0.19}, "structure": {"cell": {"a": 7.124, "b": 12.324, "c": 5.735}, "sites": [["Y", "4c", 0, 0.083, 0.25], ["Y", "8g", 0.2465, 0.3357, 0.25], ["Sc", "4c", 0, 0.5806, 0.25]], "relaxed_in": "r²SCAN", "starting_structure": "a calculated one from the Alexandria database"}, "ground_state": {"method": "r²SCAN", "program": "our DFT code", "energy_above_hull_meV_per_atom": 33, "magnetic_order": "ferromagnetic"}, "notes_on_the_results": {"notes": ["The density has maxima away from the nuclei, whose 0.19 electrons per formula unit belong to no atom.", "The remaining notes are on the crystal's structure and ground state.", "Another structure of this formula, one built by analogy with a form of Ho₃Sc, in space group P6_3/mmc, lies 10 meV per atom below the crystal."]}, "run_times": {"this_property": ["Our DFT code, r²SCAN single point with Bader charges (8 atoms, 360 k-points, spin-polarised): 35 s on 16 vCPUs (Intel Xeon)."]}}